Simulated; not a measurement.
{"formula": "Mg3Rh3In", "space_group": "R-3m", "property": "relaxed structure and formation energy", "method": {"name": "r²SCAN", "program": "dft", "known_error": "On alloys and other crystals with few anions or none in our tests, it missed measured formation enthalpies by 0.05 eV per atom and volumes by 1.5% on average. Its competing phases and elements may have used one too. Put on one zero, their energies agreed within 0.13 meV per atom in nine of ten, but about one magnetic run in fifty ended in another state."}, "notes": ["A learned potential took the relaxation's first steps, and DFT finished it. No distortion of lower symmetry was looked for, except any that an order of spins or orbitals brings, so the crystal may be unstable against one.", "The hull is built from a list of measured and predicted phases of these elements, in the same method. Most of those were relaxed by a learned potential and then loosely by DFT, which in a few left the potential's cell as it was.", "In our tests the cohesive energies of 22 transition metals missed by 0.4 eV per atom on average, and a compound carries its elements' errors in proportion.", "The states at the Fermi level are averaged over about 0.1 eV.", "The formation energy is relative to hcp Mg, fcc Rh and tetragonal In.", "Our list of phases has no other structure of this formula, so none was compared."], "structure": {"cell": {"a": 8.804, "c": 5.364}, "sites": [["Mg", "9d", 0.5, 0, 0.5], ["Rh", "9e", 0.5, 0, 0], ["In", "3b", 0, 0, 0.5]], "relaxed_in": "r²SCAN", "before_relaxation": {"source": "a calculated one from the Alexandria database", "space_group": "R-3m", "cell": {"a": 8.881, "c": 5.407}, "sites": [["Mg", "9d", 0.5, 0, 0.5], ["Rh", "9e", 0.5, 0, 0], ["In", "3b", 0, 0, 0.5]]}}, "values": {"formation_energy_eV_per_atom": -0.52, "energy_above_hull_meV_per_atom": 8, "cohesive_energy_eV_per_atom": 3.93, "band_gap_eV": 0.0, "states_at_fermi_level_per_eV_per_atom": 0.29, "unenhanced_sommerfeld_coefficient_mJ_per_K2_per_mol_of_atoms": 0.68, "density_g_per_cm3": 6.87, "volume_Å3_per_atom": 17.14, "magnetic_order": "none", "dimensions_of_bonding": 3, "is_polar": false, "nearest_neighbours_Å": {"Mg–Rh": 2.68, "Rh–In": 2.69}, "neighbours": {"Mg": "6 Rh (2 at 2.68 and 4 at 2.69 Å), 4 Mg at 3.11 Å and 2 In at 3.11 Å", "Rh": "6 Mg (2 at 2.68 and 4 at 2.69 Å), 2 In at 2.69 Å and 4 Rh at 3.11 Å [distorted cuboctahedron]", "In": "6 Rh at 2.69 Å and 6 Mg at 3.11 Å"}, "lowest_mixture_of_other_formulas": [{"formula": "MgRh2In", "space_group": "Fm-3m", "share_of_atoms": 0.571, "formation_energy_eV_per_atom": -0.602, "structure_is_from": "the Materials Project"}, {"formula": "Mg2Rh", "space_group": "I4/mmm", "share_of_atoms": 0.429, "formation_energy_eV_per_atom": -0.429, "structure_is_from": "the Materials Project"}], "energy_above_that_mixture_meV_per_atom": 8}, "notes_on_the_results": {"notes": ["The relaxed crystal is itself among the listed phases, one from Alexandria.", "No lower state came from starting with parallel spins.", "Its electrons could fill whole bands, but these overlap the next by at least 1.36 eV."]}, "run_times": {"relaxation_and_ground_state": ["The learned potential PET-MAD, first guess at the structure, which DFT may not use (7 atoms): 10 s on 4 vCPUs (AMD EPYC).", "r²SCAN single point, 5 runs (7 atoms): from 8 s (7×7×7 k-mesh, light settings) to 14 s (7×7×7 k-mesh, spin-polarised, light settings) on 4 vCPUs (AMD EPYC), summing to 57 s.", "r²SCAN relaxation (7 atoms, 7×7×7 k-mesh, 6 steps): 14 s on 4 vCPUs (AMD EPYC).", "r²SCAN single point with band energies (7 atoms, 392 k-points, bands at 189 k-points): 22 s on 4 vCPUs (AMD EPYC).", "Together these used 6.9 vCPU-minutes."]}}